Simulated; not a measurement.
{"fragment": "HI", "formula": "HI", "face": "Mo(321)", "about": "Part of a network of reactions for the thermal atomic layer deposition of Mo on itself. The slab was cut from the crystal at rev-vdW-DF2's lattice (a = 3.149 Å), and is 8.2 Å thick, with its lowest 45% of atoms held. It has narrow (110) terraces, between close-packed steps. In rev-vdW-DF2's tests of this slab with Cl, CO and an adatom, a finer k-mesh than the energies' moved an energy of adsorption by up to 0.02 eV (0.9%), a wider cell (where the site was the same) by 0.010 eV (0.5%), and more held layers by 0.007 eV (0.4%), where the percentages are of those energies' mean size.", "method": "Plane-wave PAW DFT. rev-vdW-DF2 made the structures and vibrations, from starts that learned potentials proposed, and r²SCAN+rVV10, optB88-vdW and RPBE are single points on those structures. optB88-vdW is close kin to rev-vdW-DF2, so their agreement shows little, and RPBE has no dispersion, so it binds large fragments too weakly. A star marks what is adsorbed. Each fragment is alone in its cell on a clean face, where a film that grows is crowded and rough. Energies are electronic, with no zero-point energy unless they say so. The slab is Mo66, with its lowest 30 atoms held, in a cell of 1.11 nm² by 25 Å, with a dipole correction. Its k-mesh is 2×2 shifted for structures and 3×3 for energies, which are extrapolated from a Gaussian smearing of 0.2 eV. Each energy had a search for lower electronic states. rev-vdW-DF2's also tested for a magnet, and the other methods have spin only where it found one. Free molecules and solids were relaxed in rev-vdW-DF2 too, in cells and meshes of their own, and each method has one cutoff for them and the slab. Atoms count as bonded within 1.22 times the sum of their covalent radii plus 0.1 Å, and hollows of different stacking aren't told apart. Wavenumbers are with the slab held still, so by the reduced mass the stretch of a bond to one of its atoms is too low, by up to about half where that atom is much the lighter.", "search": "The learned potential PET-MAD relaxed 32 starts, which were made by docking it at random sites. It then tried 16 changes to the lowest. Another learned potential relaxed 48 more starts. DFT relaxed 5 of the proposed structures.", "known_errors": ["Against 9 binding energies of H, O and small molecules on Ru, Rh and Ir, derived from measurements, the mean absolute error was 0.33 eV (29% of the mean size) in rev-vdW-DF2, 0.49 (43%) in r²SCAN+rVV10, 0.33 (29%) in optB88-vdW and 0.29 (25%) in RPBE. In rev-vdW-DF2, all of them were too strong. RPBE's error is mostly that of NH₃ and two alkanes, which it binds too weakly or not at all. In rev-vdW-DF2, 7 differences between them of over 0.2 eV (0.61 on average) were 25% off, and 100% had the right sign. So rev-vdW-DF2 missed our pass mark (0.2 eV and 25%, with differences under 50% off and 85% right in sign). Trends between faces are barely tested. No measured case had a halogen, a precursor or a large ligand, or was on Mo or a compound.", "A random 75 early fragments were searched again, about three times as hard and from another seed. In rev-vdW-DF2 that found a state over 0.1 eV lower (3% of a mean formation energy) in 6 of them, by at most 0.8 eV. The larger ones among them had had about 50 to 65 starts on PET-MAD, where later ones have 112."], "first_starts_that_became_something_else_on_PET-MAD": {"H* + I*": 22}, "adsorption_energy_eV": {"reaction": "HI(g) → HI*", "rev-vdW-DF2": -0.97, "r²SCAN+rVV10": -1.07, "optB88-vdW": -0.96, "RPBE": -0.42, "range": "0.65 eV, 76% of their mean size (0.11 eV without RPBE)", "signs": "agree"}, "desorption": {"about": "Whole, by detailed balance with an ideal gas, assuming that every collision sticks with no barrier, on 15 sites a nm². It may react sooner. The adsorbate's atoms vibrate harmonically on a rigid slab, with imaginary modes and those under 50 cm⁻¹ raised to that, which understates the entropy of what is loosely bound.", "°C": [200, 300, 400], "rev-vdW-DF2_zero_point_change_on_adsorbing_eV": 0.02, "free_energy_of_adsorption_at_10_Pa_eV": {"rev-vdW-DF2": [0.12, 0.34, 0.56], "r²SCAN+rVV10": [0.02, 0.24, 0.46], "optB88-vdW": [0.13, 0.36, 0.58], "RPBE": [0.67, 0.89, 1.11]}, "log10_rate_constant_per_s": {"rev-vdW-DF2": [5.2, 6.8, 8.0], "r²SCAN+rVV10": [4.1, 5.9, 7.2], "optB88-vdW": [5.3, 7.0, 8.1], "RPBE": [11.0, 11.7, 12.1], "range": [6.9, 5.8, 4.9], "range_without_RPBE": [1.2, 1.1, 0.9]}}, "in_rev-vdW-DF2": {"bonded": "I to 2 Mo", "bonds_to_the_slab_Å": {"I1–Mo(s)": [2.86, 2.87]}, "own_bonds_Å": {"I1–H2": 1.73}, "bader_charge_e": -0.1, "bader_charges_e": {"I1": 0.02, "H2": -0.12}, "work_function_eV": {"clean": 4.45, "with_it": 4.1}, "d_band_centre_of_the_bonded_atoms_when_clean_eV": -0.15, "largest_move_of_a_slab_atom_Å": 0.07, "wavenumbers_cm-1": "30 56 96 348 416 1612", "poses_and_their_eV_above_it_on_the_structures_mesh": [["I to 2 Mo", 0.0], ["I to 2 Mo", 0.05], ["I to 3 Mo", 0.18], ["I to 3 Mo", 0.23]], "structure_Å": "I1 0.00 0.00 2.08; H2 -0.61 -0.68 3.54; Mo(s) 0.05 -2.00 0.04; Mo(s) -2.02 -0.08 0.04"}, "run_times": ["a search for a fragment's poses with the learned potential PET-MAD (68 atoms): 79 s on 16 vCPUs (AMD EPYC).", "relaxations with a learned potential, and not DFT (68 atoms): 6 s on one shared H100.", "rev-vdW-DF2 relaxation of a slab, 6 runs (66 to 68 atoms): 29 to 542 s each on 16 vCPUs (AMD EPYC, Intel Xeon).", "rev-vdW-DF2 single point on a slab, with a search for lower electronic states, 3 runs (66 to 68 atoms): 16 to 325 s each on 16 vCPUs (AMD EPYC).", "r²SCAN+rVV10 single point on a slab, with a search for lower electronic states, 2 runs (66 to 68 atoms): 117 to 191 s each on 16 vCPUs (AMD EPYC).", "optB88-vdW single point on a slab, with a search for lower electronic states, 2 runs (66 to 68 atoms): 36 to 126 s each on 16 vCPUs (AMD EPYC, Intel Xeon).", "RPBE single point on a slab, with a search for lower electronic states, 2 runs (66 to 68 atoms): 34 to 37 s each on 16 vCPUs (AMD EPYC).", "rev-vdW-DF2 force constants of an adsorbate by finite differences in the DFT code (68 atoms): 147 s on 16 vCPUs (AMD EPYC)."]}